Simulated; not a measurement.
{"material": "amorphous La₆₀Al₂₁Hf₁₉ oxide", "family": "amorphous high-κ oxides", "design": {"base": "La", "second": "Al", "second_percent": 21, "third": "Hf", "third_percent": 19, "fourth": null, "fourth_percent": 0, "nitrogen": 0}, "nominal_atomic_percent": {"Al": 8.09, "Hf": 7.32, "La": 23.12, "O": 61.46}, "method": "One cell of this glass, which learned potentials quenched from the melt and DFT then relaxed. One cell's values scatter about the glass's. Springs kept the hot anions from pairing. So fast a quench leaves more disorder than a real glass has, and the composition may really crystallise or unmix. VASP then calculated the cells in r²SCAN+rVV10 at one k-point, without spin. A cell counts as relaxed if no force is over 0.15 eV/Å. A learned potential proposes how the ions follow a strain or a field, and directions in which it slides are pinned. That can leave one cell's modulus a fifth too high. The moduli are Voigt's averages, an upper bound. Neighbours are counted within 1.32 times the cation's usual distance to its three nearest anions, and their means are over the cations. The mean bond length averages each kind of bond's median. The formation energy is from the elements' crystals and molecules, whose runs had their own cutoff and k-meshes, with no correction. The electrons' responses are plain r²SCAN's. The spectrum is of independent electrons on a finer mesh, with the empty bands raised by HSE06's shift. Tauc's line is fitted where α is 30,000 to 200,000 per cm, and no gap is given where it ends well below the cells' lowest transitions. The index is at 633 nm, from ε∞ in a finite field, with that spectrum's dispersion.", "check_against_measurements": {"summary": "Against measurements on dense films and bulk glasses of oxides and oxynitrides, this method's mean error, and its root-mean-square error in a change, were: density 1% low and 5% (45 cases); Young's modulus 18% low and 21% (29 cases); index 1% high and 3% (34 cases); dielectric constant κ 3% low and 37% (76 cases); Tauc gap 13% low and 23% (31 cases, and 1 with no value). Over amorphous materials of all sorts, they were 1% high and 2% for 50 bond lengths, and 1% high and 13% for 53 coordination numbers. No formation energy or thermal conductivity was compared.", "properties": {"density": {"bar": "met", "least_change_taken_as_resolved": "12%"}, "Young's modulus": {"bar": "missed, with an error in a change of 21% (23% among films), against a bar of 11% and 64% for predicting no change", "least_change_taken_as_resolved": "26%"}, "refractive index": {"bar": "missed, with an error in a change of 4.1% among films, against a bar of 3.5% and 19% for predicting no change", "least_change_taken_as_resolved": "7%"}, "dielectric constant κ": {"bar": "missed, with an error in a change of 37% (45% among films), against a bar of 15% and 90% for predicting no change", "least_change_taken_as_resolved": "57%"}, "Tauc gap": {"bar": "missed, with an error in a change of 23%, against a bar of 9% and 39% for predicting no change", "least_change_taken_as_resolved": "26%"}, "mean bond length": {"bar": "missed, with an error in a change of 2.7% among films, against a bar of 2% and 22% for predicting no change", "least_change_taken_as_resolved": "4%"}, "mean coordination number": {"bar": "missed, with an error in a change of 13% (15% among films), against a bar of 10% and 69% for predicting no change", "least_change_taken_as_resolved": "17%"}}}, "known_limit": "In the comparison with measurements, five of nine films with much La or Zr had a calculated κ of 1.6 to 1.8 times the measured one, though two of LaLuO₃ had a third too little. So a rise in κ that comes from adding either may not be real.", "atoms_in_the_cell": {"Al": 8, "Hf": 7, "La": 22, "O": 59}, "density_g_per_cm3": 6.162, "mean_coordination": 6.0, "mean_bond_length_angstrom": 2.321, "formation_energy_ev_per_atom": -3.6, "static_dielectric_constant": 23.855, "refractive_index": 1.979, "tauc_gap_ev": 5.356, "electronic_dielectric_constant": 3.809, "hse06_gap_between_levels_at_gamma_ev": 5.133, "failures": ["It gave no elastic constants. They came out unstable, which this method's noise can cause."], "structure_from_the_learned_potential": {"cubic_cell_side_angstrom": 11.413, "positions_angstrom": {"Al": [[2.649, 9.721, 8.183], [0.546, 3.479, 11.408], [11.066, 5.912, 11.143], [9.604, 9.971, 7.988], [6.555, 1.564, 4.992], [10.471, 2.972, 2.383], [3.425, 6.166, 3.468], [10.66, 8.45, 1.165]], "Hf": [[0.857, 0.452, 7.609], [8.364, 6.065, 1.681], [5.88, 4.402, 3.257], [5.824, 3.883, 10.744], [6.353, 6.869, 5.226], [3.589, 0.671, 5.957], [10.815, 3.592, 8.078]], "La": [[8.386, 6.438, 8.835], [8.359, 9.759, 2.862], [4.915, 6.722, 1.024], [9.778, 7.936, 5.447], [4.694, 7.168, 8.942], [2.456, 9.234, 0.831], [1.687, 6.646, 6.573], [9.549, 0.753, 5.385], [0.43, 5.926, 3.036], [1.433, 3.132, 5.28], [7.347, 1.634, 1.486], [4.199, 0.603, 10.034], [9.005, 4.367, 5.094], [1.077, 10.206, 4.279], [2.749, 3.964, 9.106], [3.165, 2.094, 1.792], [7.228, 9.615, 11.018], [10.804, 11.361, 11.338], [6.259, 9.916, 7.286], [5.897, 3.911, 7.258], [8.269, 1.281, 9.275], [5.171, 9.768, 3.475]], "O": [[2.487, 8.001, 8.285], [9.375, 1.859, 3.17], [0.211, 7.552, 0.011], [0.507, 4.959, 0.934], [3.096, 1.489, 4.256], [2.623, 7.016, 2.151], [4.884, 2.854, 9.225], [4.294, 10.184, 8.516], [9.599, 10.572, 9.591], [3.093, 0.124, 0.582], [3.886, 5.271, 7.67], [0.675, 0.892, 5.538], [7.457, 5.716, 3.582], [9.349, 9.456, 0.673], [2.542, 1.791, 7.417], [9.002, 4.217, 8.118], [0.041, 4.531, 9.963], [5.387, 7.736, 6.693], [9.3, 6.041, 11.244], [8.332, 11.018, 7.271], [4.037, 4.675, 2.63], [0.718, 8.129, 5.048], [6.614, 4.833, 1.238], [7.276, 0.1, 4.357], [2.297, 5.553, 4.626], [7.159, 7.674, 1.373], [5.547, 4.882, 5.163], [7.514, 2.867, 10.747], [7.898, 6.15, 6.336], [0.591, 3.361, 3.196], [4.902, 7.131, 3.67], [3.035, 9.853, 2.969], [1.668, 10.83, 9.205], [6.1, 2.484, 3.511], [6.441, 11.387, 9.63], [7.357, 8.515, 4.625], [9.899, 7.415, 2.431], [5.082, 2.376, 0.598], [10.892, 2.337, 0.764], [1.085, 4.509, 7.413], [2.104, 2.782, 11.135], [5.303, 1.671, 6.275], [6.859, 8.249, 9.131], [4.514, 8.502, 11.181], [6.52, 10.754, 1.662], [9.616, 4.553, 2.509], [9.517, 8.243, 7.712], [11.037, 1.719, 8.78], [10.074, 10.1, 4.3], [4.764, 10.541, 5.501], [0.328, 9.752, 1.721], [10.612, 2.962, 6.176], [2.289, 10.536, 6.634], [10.93, 10.527, 7.023], [6.442, 5.225, 9.21], [8.675, 0.56, 0.088], [10.785, 5.806, 5.238], [4.213, 5.293, 10.719], [7.74, 2.522, 5.876]]}}, "structure_relaxed_by_dft": {"cubic_cell_side_angstrom": 11.377, "positions_angstrom": {"Al": [[2.616, 9.679, 8.185], [0.517, 3.5, 11.341], [11.038, 5.947, 11.097], [9.583, 9.878, 7.984], [6.538, 1.54, 5.004], [10.446, 2.959, 2.364], [3.428, 6.134, 3.454], [10.638, 8.461, 1.197]], "Hf": [[0.849, 0.434, 7.593], [8.349, 6.069, 1.686], [5.878, 4.387, 3.238], [5.783, 3.886, 10.725], [6.346, 6.837, 5.231], [3.56, 0.665, 5.946], [10.75, 3.564, 8.055]], "La": [[8.371, 6.385, 8.808], [8.306, 9.734, 2.887], [4.903, 6.727, 1.036], [9.788, 7.889, 5.441], [4.696, 7.158, 8.928], [2.414, 9.21, 0.742], [1.757, 6.615, 6.564], [9.53, 0.715, 5.398], [0.447, 5.93, 3.039], [1.413, 3.137, 5.256], [7.34, 1.645, 1.45], [4.17, 0.633, 9.993], [8.956, 4.298, 5.038], [1.093, 10.157, 4.236], [2.736, 3.961, 9.055], [3.078, 2.094, 1.781], [7.258, 9.635, 10.949], [10.811, 11.338, 11.258], [6.226, 9.903, 7.211], [5.946, 3.898, 7.251], [8.239, 1.308, 9.206], [5.124, 9.733, 3.402]], "O": [[2.462, 7.963, 8.319], [9.35, 1.866, 3.186], [0.233, 7.581, 0.028], [0.489, 4.97, 0.913], [3.09, 1.511, 4.246], [2.621, 7.014, 2.158], [4.876, 2.857, 9.187], [4.256, 10.177, 8.472], [9.527, 10.475, 9.584], [2.967, 0.16, 0.534], [3.852, 5.285, 7.629], [0.693, 0.867, 5.527], [7.444, 5.721, 3.579], [9.333, 9.481, 0.734], [2.519, 1.777, 7.436], [8.904, 4.092, 8.131], [0.002, 4.556, 9.903], [5.342, 7.718, 6.666], [9.275, 6.087, 11.206], [8.321, 10.911, 7.241], [4.039, 4.666, 2.603], [0.764, 8.056, 4.978], [6.609, 4.831, 1.232], [7.24, 0.056, 4.404], [2.317, 5.494, 4.612], [7.133, 7.678, 1.405], [5.547, 4.842, 5.151], [7.48, 2.879, 10.704], [7.845, 6.052, 6.359], [0.624, 3.326, 3.143], [4.897, 7.106, 3.672], [3.027, 9.864, 2.892], [1.606, 10.755, 9.21], [6.161, 2.485, 3.531], [6.413, 0.018, 9.57], [7.399, 8.465, 4.703], [9.89, 7.398, 2.444], [5.039, 2.383, 0.603], [10.868, 2.329, 0.747], [1.043, 4.513, 7.382], [2.073, 2.802, 11.051], [5.285, 1.63, 6.282], [6.871, 8.235, 9.078], [4.493, 8.516, 11.161], [6.497, 10.772, 1.632], [9.578, 4.531, 2.488], [9.576, 8.144, 7.71], [10.978, 1.693, 8.758], [10.063, 10.045, 4.274], [4.692, 10.493, 5.426], [0.351, 9.765, 1.73], [10.573, 2.917, 6.162], [2.263, 10.483, 6.637], [10.887, 10.474, 7.01], [6.408, 5.235, 9.196], [8.684, 0.599, 0.044], [10.737, 5.729, 5.191], [4.204, 5.302, 10.696], [7.726, 2.459, 5.934]]}}, "run_times": ["melt and quench on the learned potential PET-MAD-S 1.6 (with VASP's single points, to correct its pressure), 6 runs (96 to 101 atoms): 5,032 to 9,600 s each on 4 vCPUs (AMD EPYC, Intel Xeon).", "r²SCAN+rVV10 relaxation in VASP, 6 runs (96 to 101 atoms): 751 to 2,439 s each on 16 vCPUs (AMD EPYC, Intel Xeon).", "r²SCAN response to a field in VASP, 4 runs (96 to 101 atoms): 2,713 to 3,928 s each on 16 vCPUs (AMD EPYC).", "r²SCAN+rVV10 force constants in VASP, 4 runs (96 to 101 atoms): 1,055 to 1,913 s each on 16 vCPUs (AMD EPYC, Intel Xeon).", "r²SCAN+rVV10 elastic constants in VASP, with no result: 2,189 s on 16 vCPUs (AMD EPYC).", "HSE06 levels in VASP, 4 runs (96 to 101 atoms): 355 to 635 s each on 16 vCPUs (AMD EPYC).", "r²SCAN optical spectrum in VASP, 4 runs (96 to 101 atoms): 1,140 to 1,448 s each on 16 vCPUs (AMD EPYC, Intel Xeon).", "r²SCAN+rVV10 elastic constants in VASP, 5 runs (96 to 101 atoms): 1,337 to 2,913 s each on 16 vCPUs (AMD EPYC, Intel Xeon)."]}